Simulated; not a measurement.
{"formula": "GaCmO3", "space_group": "Pnma", "property": "refractive index and optical absorption", "method": {"name": "r²SCAN by independent particles, moved to HSE06's gap, without excitons, local fields, phonons or spin–orbit coupling", "program": "dft", "known_error": "We have no test on magnets, and in our tests on 54 other crystals with direct gaps over 1.2 eV, it missed the refractive index measured below the gap by 3% on average."}, "notes": ["In a magnet one shift for all transitions is crude, and those within an ion's own shell, which colour many such crystals, are missing. If p, d or f levels of Cm form a band edge, spin–orbit coupling mixes them, which can brighten a weak or forbidden transition, though not one that parity forbids. r²SCAN misplaces the f levels of Cm, so the transitions from or to them are unreliable.", "Spin–orbit coupling, which is left out, narrows the band gap by an estimated 0.51 eV, and may move the onsets by as much.", "The onsets share the error of HSE06's gap. We have no test on such magnets, and in our tests on four magnetic dioxides of actinides HSE06 missed the measured gap by 0.3 eV on average.", "The remaining notes are on the crystal's structure and ground state.", "Nearly all the compounds of Cm from which the hull is built are copies of like elements' compounds, so a missing competing phase is likelier than usual.", "The gap in r²SCAN is typically 20 to 30% too narrow, by our tests.", "With spin–orbit coupling a gap in r²SCAN is usually too narrow, so it needn't be nearer the real one than the gap without.", "r²SCAN can choose the wrong magnetic order, or give one to a crystal that really has none."], "values": {"refractive_index_at_long_wavelengths": 2.09, "electronic_permittivity": 4.36, "refractive_index_at_589_nm": 2.12, "refractive_index_at_589_nm_by_polarisation": {"along a": 2.12, "along b": 2.11, "along c": 2.13}, "birefringence_at_long_wavelengths": 0.025, "birefringence_at_589_nm": 0.027, "abbe_number": 45, "onset_of_direct_absorption_at_1_per_μm_eV": 5.34, "onset_above_band_gap_eV": 0.46, "onset_of_direct_absorption_at_10_per_μm_eV": 5.72, "direct_absorption_at_589_nm_per_μm": 0, "efficiency_of_an_ideal_solar_cell_0.5_μm_thick_by_direct_absorption_percent": 0.0}, "structure": {"cell": {"a": 5.534, "b": 7.706, "c": 5.403}, "sites": [["Ga", "4a", 0, 0, 0], ["Cm", "4c", 0.0501, 0.25, 0.4876], ["O", "4c", 0.4782, 0.25, 0.5864], ["O", "8d", 0.2079, 0.546, 0.7082]], "relaxed_in": "r²SCAN", "starting_structure": "a guess, made by putting other elements into another crystal's structure, with its cell estimated from like compounds, by learned potentials and a fit to DFT's volumes"}, "ground_state": {"method": "r²SCAN", "program": "dft", "energy_above_hull_meV_per_atom": 15, "magnetic_order": "antiferromagnetic"}, "notes_on_the_results": {"notes": ["Every transition is moved up by 1.37 eV, which makes the least direct gap 4.94 eV, as in HSE06. The band gap in HSE06 is 4.88 eV, and without phonons nothing is absorbed between the two.", "The transition across r²SCAN's least direct gap, at Γ, is forbidden or nearly so: its Kane energy 2|p|²/m is under 0.01 eV. The first transition at that point whose mean Kane energy is 1 eV or more lies 0.36 eV higher.", "Direct absorption that is under 1 per μm, but can still matter in a thick piece, begins at the least direct gap of 4.94 eV.", "The polarisations' onsets lie close together: their spread, from where one reaches 1 per μm to where all do, is 0.06 eV.", "Up to 12 eV, the mean ε₂, smoothed by 0.1 eV, has peaks of 2.2 at 6.3 eV, 5.7 at 8.1 eV and 6.3 at 10.3 eV."]}, "run_times": {"this_property": ["HSE06 single point with band energies (20 atoms, 24 k-points, bands at 5 k-points, spin-polarised): 1.8 min on 16 vCPUs (AMD EPYC).", "r²SCAN single point with independent-particle optics, 2 runs (20 atoms, 180 k-points, spin-polarised): 90 s (1 k-point for the optics, 81 empty bands) and 13 min (102 empty bands, k·p interpolation between the k-points) on 16 vCPUs (Intel Xeon).", "Together these used 4.4 vCPU-hours."]}}